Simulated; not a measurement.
{"formula": "Mg3TeO6", "space_group": "R-3", "property": "vacancy", "of": {"defect": "O vacancy", "site": ["O", "18f", 0.025, 0.1857, 0.8844], "charge": 0}, "method": {"name": "r²SCAN supercell, relaxed in a fixed cell", "program": "dft", "known_error": "In 25 pure metals the vacancy's energy was 0.3 eV from the measured one on average and up to 1.1 eV off, and O's in twelve oxides 0.8 eV and up to 1.9; no alloy or metallic compound was checked, and of magnetic compounds only two oxides, whose O vacancies were 0.3 and 0.9 eV too high."}, "notes": ["It is in a supercell of 80 atoms that repeats every 10.3 Å.", "In the compound the chemical potential of O is at most its element's, and wherever it is lower, the vacancy costs less by as much.", "Only the neutral defect was calculated, though in a crystal with a gap a charged one may cost less.", "An element's sites are numbered in the order in which the structure lists them.", "The values leave out spin–orbit coupling.", "The remaining notes are on the crystal's structure and ground state.", "The gap in r²SCAN is typically 20 to 30% too narrow, by our tests."], "caution": "The crystal's structure or ground state is in some doubt; see the notes after the results.", "values": {"formation_energy_with_its_atom_put_in_its_element_eV": 3.82, "the_same_with_no_atom_moved_eV": 4.92, "element_as": "O₂ molecules", "change_of_net_moment_muB": 0.0}, "structure": {"cell": {"a": 8.6, "c": 10.323}, "sites": [["Mg", "18f", 0.0404, 0.2654, 0.2111], ["Te", "3a", 0, 0, 0], ["Te", "3b", 0, 0, 0.5], ["O", "18f", 0.025, 0.1857, 0.8844], ["O", "18f", 0.0291, 0.2017, 0.4006]], "relaxed_in": "r²SCAN", "starting_structure": "a calculated one from the Materials Project"}, "ground_state": {"method": "r²SCAN", "program": "dft", "energy_above_hull_meV_per_atom": 0, "magnetic_order": "none"}, "notes_on_the_results": {"notes": ["Of the sites that DFT relaxed, the cheapest is O1.", "Relaxing moves the nearest atoms: 1 Te by 0.22 Å inwards; 3 Mg by 0.17 Å outwards on average.", "The crystal's gap in r²SCAN is 3.99 eV, and the vacancy leaves 2.0 electrons in it, about 1.3 eV above the valence band.", "A learned potential (PET-OMat) gave DFT its first guesses, and found no other low minimum by pushing the atoms around this vacancy. Also relaxed: O2, at the same energy (its largest move is Te's 0.25 Å and its highest filled level lies about 1.5 eV above the valence band).", "The remaining notes are on the crystal's structure and ground state.", "Learned potentials relaxed some other structures of this formula and put them higher, and DFT didn't calculate them, so one may still be lower."]}, "run_times": {"this_property": ["The learned potential PET-OMat, relaxations of a supercell with a vacancy (79 atoms, 2 defect positions): 1.9 min on 16 vCPUs (AMD EPYC).", "r²SCAN relaxation in a fixed cell, 3 runs (2×2×2 k-mesh): from 25 s (80 atoms, 5 steps) to 38 s (79 atoms, 6 steps) on 16 vCPUs (AMD EPYC), summing to 97 s.", "r²SCAN single point, 8 runs (79 atoms): from 16 s (2×2×2 k-mesh) to 50 s (3×3×3 k-mesh) on 16 vCPUs (AMD EPYC), summing to 4.6 min.", "r²SCAN single point (20 atoms, 108 k-points): 9 s on 4 vCPUs (AMD EPYC).", "Together these used 2.2 vCPU-hours.", "Its runs, timed or not, include those on the perfect crystal, but not any shared ones behind its element's energy."]}}